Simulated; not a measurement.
{"material": "amorphous Ta₀.₆Hf₀.₄O₂.₃ on Si", "family": "amorphous insulators on silicon, germanium and other cubic channels", "design": {"channel": "Si", "host": "Ta", "guest": "Hf", "share": 0.4, "nitrogen": 0}, "what": "one periodic stack of amorphous Ta₀.₆Hf₀.₄O₂.₃ and Si(001), with two interfaces", "formula": "Hf13Ta20O92Si88", "method": "A stack is periodic, with two abrupt interfaces on Si(001), and has no native oxide, interlayer, hydrogen or fixed charge. The insulator has just enough extra anions to take the electrons of the faces' cut bonds. The insulator was melted and quenched between the faces by the learned potential PET-MAD, with every mass set to 25 u, under restraints that keep the channel whole, its back bonds free of anions, the anions apart and the film unpolarised. Then r²SCAN relaxed it for up to about eight steps at one k-point, with the channel's inner planes held, and lined up the two sides by the potentials at their atoms. The insulator's edges are medians over 6 cells of the glass alone, which PET-MAD quenched and r²SCAN relaxed. They are from PBE0 with 1/ε∞ of exact exchange, in one snapshot of PET-MAD's zero-point and 300 K vibrations. The channel's edges are HSE06's at r²SCAN's lattice, with the valence edge raised as spin–orbit coupling raises r²SCAN's. The code is our DFT code, but for the channel's lattice and spin–orbit shift and the glass's ε∞, which are VASP's.", "check_against_measurements": {"summary": "This method failed its check, against internal photoemission from one group on 12 channels and photoemission from seven groups on silicon. Between channels, a change in the insulator's conduction edge over the channel's valence edge was 0.68 eV off (root mean square), where 0.5 was allowed and predicting no change gives 0.70. A change of insulator was 0.69 eV off for electrons, against 0.64, and 0.87 for holes, against 0.92. Without silica, both were about twice as far off as predicting no change. Against internal photoemission, the conduction edges of insulators other than silica lay 0.5 eV too low on silicon, on average, and 0.5 eV too high on germanium. Barriers for holes were 0.7 eV too high on average, and Al₂O₃'s and HfO₂'s on silicon 0.9 to 2.3 eV too high. Nine of the alloy channels weren't compared, SiGe among them. The channel's gap, which the barrier for electrons subtracts, is unchecked, as are the density, the permittivity and the bonds.", "properties": {}}, "caveats": ["The potential feels no long-range field, and it sets where the ions near the interface end up, and so the interface's dipole. Melting eight pairs again in r²SCAN moved their mean barriers by up to 0.7 eV, and the standard errors leave that out.", "A stack has a gap if r²SCAN gives it over 0.3 eV at its one k-point. The others are averaged in, and the mean is unsound if they are the majority.", "By our own rule, a cell is partly crystallised if its cations' strongest Bragg peak is over half a perfect crystal's. Glassy ones have 0.15 to 0.4 of it, and some lie between.", "The hybrid's gaps of these glasses can miss those of real films by about 2 eV either way. Silica's is 9.9 eV against a measured 8.9 (Afanas'ev and Stesmans, 2000)."], "against_photoemission": "This very pair wasn't compared. In the check's Ta₂O₅ on Si, the barrier for holes is 0.53 eV above one group's measured value. This design may miss by another amount.", "this_stack": {"electron_barrier_ev": 1.049, "hole_barrier_ev": 3.467, "r2scan_gap_at_one_k_point_ev": 1.251}, "mean_of_all_stacks": {"electron_barrier_ev": 0.899, "hole_barrier_ev": 3.616, "percent_with_a_gap": 100.0}, "partly_crystallised": false, "strongest_bragg_peak_of_the_cations": 0.247, "mean_atom_of_the_channel_faces": {"bonds_to_insulator_anions": 2.0, "bonds_to_insulator_cations": 0.0, "bonds_along_the_face": 0.0, "share_with_under_four_bonds": 0.0}, "largest_force_left_ev_angstrom": 0.084, "quench_ps": 13.8, "structure_from_learned_potential": {"lattice_angstrom": [[10.88, 0.0, 0.0], [0.0, 10.88, 0.0], [0.0, 0.0, 32.362]], "sites_fractional": [["Si", 0.9745, 0.9819, 0.4151], ["Si", 0.2801, 0.277, 0.4239], ["Si", 0.9588, 0.4385, 0.4222], ["Si", 0.259, 0.7442, 0.4173], ["Si", 0.5556, 0.026, 0.4252], ["Si", 0.746, 0.2432, 0.4112], ["Si", 0.4701, 0.4982, 0.4192], ["Si", 0.7717, 0.7736, 0.4254], ["Si", 0.1227, 0.3631, 0.3802], ["Si", 0.3884, 0.1248, 0.3851], ["Si", 0.1271, 0.8732, 0.3788], ["Si", 0.3662, 0.6198, 0.372], ["Si", 0.6165, 0.3829, 0.3788], ["Si", 0.8728, 0.1194, 0.3717], ["Si", 0.6316, 0.8734, 0.379], ["Si", 0.8723, 0.615, 0.385], ["Si", 0.0022, 0.2473, 0.3347], ["Si", 0.2551, 0.0041, 0.3393], ["Si", 0.9985, 0.743, 0.3388], ["Si", 0.239, 0.492, 0.335], ["Si", 0.4984, 0.2496, 0.3373], ["Si", 0.746, 0.9939, 0.3336], ["Si", 0.5007, 0.7508, 0.3365], ["Si", 0.7482, 0.5035, 0.3377], ["Si", 0.125, 0.125, 0.2942], ["Si", 0.375, 0.375, 0.2942], ["Si", 0.125, 0.625, 0.2942], ["Si", 0.375, 0.875, 0.2942], ["Si", 0.625, 0.125, 0.2942], ["Si", 0.875, 0.375, 0.2942], ["Si", 0.625, 0.625, 0.2942], ["Si", 0.875, 0.875, 0.2942], ["Si", 0.0, 0.0, 0.2521], ["Si", 0.25, 0.25, 0.2521], ["Si", 0.0, 0.5, 0.2521], ["Si", 0.25, 0.75, 0.2521], ["Si", 0.5, 0.0, 0.2521], ["Si", 0.75, 0.25, 0.2521], ["Si", 0.5, 0.5, 0.2521], ["Si", 0.75, 0.75, 0.2521], ["Si", 0.125, 0.375, 0.2101], ["Si", 0.375, 0.125, 0.2101], ["Si", 0.125, 0.875, 0.2101], ["Si", 0.375, 0.625, 0.2101], ["Si", 0.625, 0.375, 0.2101], ["Si", 0.875, 0.125, 0.2101], ["Si", 0.625, 0.875, 0.2101], ["Si", 0.875, 0.625, 0.2101], ["Si", 0.0, 0.25, 0.1681], ["Si", 0.25, 0.0, 0.1681], ["Si", 0.0, 0.75, 0.1681], ["Si", 0.25, 0.5, 0.1681], ["Si", 0.5, 0.25, 0.1681], ["Si", 0.75, 0.0, 0.1681], ["Si", 0.5, 0.75, 0.1681], ["Si", 0.75, 0.5, 0.1681], ["Si", 0.125, 0.125, 0.1261], ["Si", 0.375, 0.375, 0.1261], ["Si", 0.125, 0.625, 0.1261], ["Si", 0.375, 0.875, 0.1261], ["Si", 0.625, 0.125, 0.1261], ["Si", 0.875, 0.375, 0.1261], ["Si", 0.625, 0.625, 0.1261], ["Si", 0.875, 0.875, 0.1261], ["Si", 0.9989, 0.0004, 0.0837], ["Si", 0.2505, 0.2538, 0.0834], ["Si", 0.9992, 0.4983, 0.0825], ["Si", 0.2488, 0.7548, 0.0833], ["Si", 0.4965, 0.0018, 0.0832], ["Si", 0.7531, 0.251, 0.0846], ["Si", 0.4939, 0.5039, 0.0849], ["Si", 0.7515, 0.7502, 0.0834], ["Si", 0.1292, 0.3769, 0.0394], ["Si", 0.3724, 0.1304, 0.0405], ["Si", 0.125, 0.8814, 0.0406], ["Si", 0.3761, 0.6324, 0.0412], ["Si", 0.6234, 0.379, 0.0464], ["Si", 0.8802, 0.1297, 0.0415], ["Si", 0.6269, 0.8785, 0.0424], ["Si", 0.8725, 0.6222, 0.0401], ["Si", 0.0218, 0.2339, 0.9978], ["Si", 0.2283, 0.0285, 0.9978], ["Si", 0.0184, 0.7328, 0.0012], ["Si", 0.2313, 0.53, 0.999], ["Si", 0.5272, 0.2369, 0.0034], ["Si", 0.7315, 0.0261, 0.0023], ["Si", 0.5219, 0.7385, 0.9998], ["Si", 0.7167, 0.518, 0.0013], ["O", 0.1021, 0.9185, 0.5982], ["O", 0.9673, 0.7798, 0.9574], ["O", 0.5877, 0.8326, 0.5362], ["O", 0.3338, 0.9769, 0.6505], ["O", 0.8702, 0.912, 0.6772], ["O", 0.5957, 0.2804, 0.726], ["Ta", 0.2719, 0.6653, 0.5596], ["Ta", 0.071, 0.6206, 0.4938], ["O", 0.5561, 0.0138, 0.9098], ["O", 0.7052, 0.1658, 0.7899], ["O", 0.7153, 0.701, 0.806], ["O", 0.6554, 0.1404, 0.4351], ["O", 0.5179, 0.9534, 0.7861], ["O", 0.2114, 0.6221, 0.6136], ["Ta", 0.5638, 0.3791, 0.9101], ["O", 0.8118, 0.109, 0.8818], ["Ta", 0.8131, 0.3654, 0.6446], ["Ta", 0.9441, 0.9414, 0.5762], ["O", 0.0456, 0.2695, 0.5271], ["O", 0.2228, 0.6789, 0.7696], ["O", 0.8682, 0.8882, 0.4321], ["O", 0.19, 0.3257, 0.8122], ["O", 0.5441, 0.4714, 0.818], ["Hf", 0.2494, 0.1347, 0.6792], ["O", 0.7633, 0.4492, 0.7718], ["O", 0.0264, 0.5297, 0.7885], ["O", 0.3266, 0.5563, 0.6864], ["Ta", 0.7173, 0.9754, 0.9009], ["Hf", 0.0576, 0.4114, 0.564], ["O", 0.5894, 0.9513, 0.6358], ["O", 0.9275, 0.7028, 0.4803], ["O", 0.9613, 0.298, 0.9576], ["O", 0.1879, 0.3812, 0.6068], ["Ta", 0.476, 0.9448, 0.6853], ["O", 0.7177, 0.2256, 0.6451], ["O", 0.3385, 0.826, 0.584], ["Ta", 0.5084, 0.7649, 0.4795], ["O", 0.9906, 0.787, 0.7465], ["O", 0.8512, 0.3342, 0.434], ["Hf", 0.3754, 0.6447, 0.7403], ["O", 0.0382, 0.8922, 0.8929], ["O", 0.2941, 0.5165, 0.8571], ["O", 0.3986, 0.0806, 0.716], ["O", 0.9192, 0.5741, 0.9146], ["O", 0.5384, 0.9428, 0.4667], ["O", 0.4847, 0.4344, 0.6439], ["O", 0.3668, 0.4559, 0.759], ["O", 0.7167, 0.3461, 0.8868], ["Hf", 0.8725, 0.3992, 0.9168], ["O", 0.2211, 0.2196, 0.4663], ["O", 0.8497, 0.8013, 0.5646], ["O", 0.2811, 0.504, 0.9513], ["O", 0.8727, 0.3786, 0.6979], ["O", 0.1868, 0.5209, 0.5322], ["O", 0.9194, 0.2524, 0.788], ["Hf", 0.962, 0.9687, 0.7249], ["O", 0.843, 0.0402, 0.6064], ["O", 0.1226, 0.1291, 0.9838], ["Ta", 0.0301, 0.3733, 0.8119], ["O", 0.4337, 0.031, 0.5767], ["O", 0.5149, 0.6016, 0.4528], ["O", 0.4744, 0.7903, 0.9564], ["Ta", 0.1059, 0.1315, 0.5005], ["O", 0.56, 0.5506, 0.7275], ["O", 0.667, 0.5679, 0.5475], ["O", 0.4515, 0.3191, 0.8743], ["Ta", 0.5886, 0.8267, 0.817], ["O", 0.6215, 0.6293, 0.9908], ["O", 0.4371, 0.7973, 0.7073], ["O", 0.5444, 0.7242, 0.615], ["O", 0.2039, 0.1403, 0.6189], ["O", 0.4931, 0.702, 0.786], ["O", 0.5108, 0.8144, 0.8661], ["O", 0.9748, 0.0275, 0.5288], ["O", 0.9777, 0.3782, 0.8651], ["O", 0.4006, 0.6975, 0.519], ["O", 0.6283, 0.1314, 0.9925], ["O", 0.3946, 0.5297, 0.5815], ["O", 0.2906, 0.747, 0.9013], ["Ta", 0.065, 0.7105, 0.79], ["O", 0.6998, 0.7403, 0.4705], ["Hf", 0.7534, 0.0448, 0.6632], ["O", 0.7321, 0.4454, 0.9575], ["O", 0.1355, 0.87, 0.8103], ["Hf", 0.5367, 0.1206, 0.7627], ["Hf", 0.5765, 0.555, 0.6002], ["O", 0.2867, 0.0022, 0.8724], ["Ta", 0.6365, 0.5602, 0.7819], ["O", 0.7769, 0.805, 0.897], ["Hf", 0.3738, 0.3768, 0.8173], ["Ta", 0.8429, 0.0941, 0.8213], ["Ta", 0.3443, 0.5884, 0.9045], ["Hf", 0.8012, 0.671, 0.5262], ["O", 0.3746, 0.3906, 0.4366], ["O", 0.7165, 0.9543, 0.8369], ["O", 0.9345, 0.3561, 0.6053], ["O", 0.1228, 0.6294, 0.9903], ["Ta", 0.2608, 0.005, 0.5899], ["O", 0.3082, 0.3113, 0.6802], ["O", 0.8929, 0.9824, 0.783], ["O", 0.4227, 0.2195, 0.7924], ["O", 0.5143, 0.5472, 0.9088], ["O", 0.7755, 0.9802, 0.9567], ["O", 0.3717, 0.8044, 0.4438], ["O", 0.0254, 0.4698, 0.4657], ["Hf", 0.7831, 0.2852, 0.7431], ["Ta", 0.1276, 0.9765, 0.8542], ["O", 0.0212, 0.1061, 0.84], ["O", 0.8453, 0.1244, 0.7124], ["Ta", 0.5132, 0.8742, 0.585], ["O", 0.1739, 0.6654, 0.4491], ["O", 0.2202, 0.0505, 0.534], ["Ta", 0.3053, 0.4789, 0.6328], ["O", 0.7244, 0.5052, 0.633], ["O", 0.9856, 0.7065, 0.8445], ["O", 0.9473, 0.5549, 0.5415], ["O", 0.1119, 0.0626, 0.709], ["O", 0.0378, 0.0597, 0.4524], ["Hf", 0.4596, 0.3963, 0.7068], ["O", 0.6208, 0.013, 0.7101], ["Ta", 0.934, 0.7406, 0.9001], ["O", 0.5022, 0.3046, 0.9589], ["O", 0.142, 0.7464, 0.5317], ["O", 0.2975, 0.9764, 0.9581], ["Hf", 0.3984, 0.9038, 0.9129]]}, "structure_after_r2scan": {"lattice_angstrom": [[10.88, 0.0, 0.0], [0.0, 10.88, 0.0], [0.0, 0.0, 32.362]], "sites_fractional": [["Si", 0.9748, 0.988, 0.417], ["Si", 0.2802, 0.2793, 0.4219], ["Si", 0.9558, 0.4436, 0.4227], ["Si", 0.2497, 0.7417, 0.4151], ["Si", 0.5566, 0.0297, 0.4247], ["Si", 0.746, 0.2455, 0.4116], ["Si", 0.4685, 0.4957, 0.4149], ["Si", 0.7735, 0.7779, 0.4243], ["Si", 0.1195, 0.3658, 0.3808], ["Si", 0.3887, 0.1258, 0.385], ["Si", 0.1238, 0.8784, 0.3792], ["Si", 0.3617, 0.6203, 0.3702], ["Si", 0.6179, 0.3823, 0.3777], ["Si", 0.8734, 0.122, 0.3726], ["Si", 0.6309, 0.8757, 0.3787], ["Si", 0.872, 0.6177, 0.385], ["Si", 0.0022, 0.248, 0.3347], ["Si", 0.2554, 0.0046, 0.339], ["Si", 0.9986, 0.7449, 0.3388], ["Si", 0.2366, 0.4899, 0.3341], ["Si", 0.4989, 0.2491, 0.3368], ["Si", 0.7483, 0.9957, 0.3336], ["Si", 0.5001, 0.7516, 0.336], ["Si", 0.7492, 0.5042, 0.3372], ["Si", 0.125, 0.125, 0.2942], ["Si", 0.375, 0.375, 0.2942], ["Si", 0.125, 0.625, 0.2942], ["Si", 0.375, 0.875, 0.2942], ["Si", 0.625, 0.125, 0.2942], ["Si", 0.875, 0.375, 0.2942], ["Si", 0.625, 0.625, 0.2942], ["Si", 0.875, 0.875, 0.2942], ["Si", 0.0, 0.0, 0.2521], ["Si", 0.25, 0.25, 0.2521], ["Si", 0.0, 0.5, 0.2521], ["Si", 0.25, 0.75, 0.2521], ["Si", 0.5, 0.0, 0.2521], ["Si", 0.75, 0.25, 0.2521], ["Si", 0.5, 0.5, 0.2521], ["Si", 0.75, 0.75, 0.2521], ["Si", 0.125, 0.375, 0.2101], ["Si", 0.375, 0.125, 0.2101], ["Si", 0.125, 0.875, 0.2101], ["Si", 0.375, 0.625, 0.2101], ["Si", 0.625, 0.375, 0.2101], ["Si", 0.875, 0.125, 0.2101], ["Si", 0.625, 0.875, 0.2101], ["Si", 0.875, 0.625, 0.2101], ["Si", 0.0, 0.25, 0.1681], ["Si", 0.25, 0.0, 0.1681], ["Si", 0.0, 0.75, 0.1681], ["Si", 0.25, 0.5, 0.1681], ["Si", 0.5, 0.25, 0.1681], ["Si", 0.75, 0.0, 0.1681], ["Si", 0.5, 0.75, 0.1681], ["Si", 0.75, 0.5, 0.1681], ["Si", 0.125, 0.125, 0.1261], ["Si", 0.375, 0.375, 0.1261], ["Si", 0.125, 0.625, 0.1261], ["Si", 0.375, 0.875, 0.1261], ["Si", 0.625, 0.125, 0.1261], ["Si", 0.875, 0.375, 0.1261], ["Si", 0.625, 0.625, 0.1261], ["Si", 0.875, 0.875, 0.1261], ["Si", 0.9997, 0.9995, 0.0844], ["Si", 0.2511, 0.2537, 0.0838], ["Si", 0.0006, 0.4975, 0.0825], ["Si", 0.25, 0.7533, 0.0842], ["Si", 0.4979, 1.0, 0.0831], ["Si", 0.7544, 0.2497, 0.0851], ["Si", 0.4954, 0.5022, 0.0857], ["Si", 0.749, 0.7507, 0.0826], ["Si", 0.1308, 0.3756, 0.039], ["Si", 0.375, 0.1309, 0.0415], ["Si", 0.1268, 0.8798, 0.042], ["Si", 0.3763, 0.6292, 0.0427], ["Si", 0.6243, 0.3774, 0.0473], ["Si", 0.8814, 0.1283, 0.042], ["Si", 0.6213, 0.8755, 0.0397], ["Si", 0.8729, 0.6216, 0.0404], ["Si", 0.0259, 0.2288, 0.9988], ["Si", 0.232, 0.0258, 0.0007], ["Si", 0.0219, 0.7314, 0.0032], ["Si", 0.2344, 0.5307, 0.9997], ["Si", 0.5292, 0.2366, 0.0042], ["Si", 0.7322, 0.0262, 0.0035], ["Si", 0.5156, 0.7277, 0.9981], ["Si", 0.7177, 0.5155, 0.0027], ["O", 0.1353, 0.9311, 0.5999], ["O", 0.974, 0.7837, 0.9591], ["O", 0.6479, 0.8392, 0.5448], ["O", 0.3544, 0.9725, 0.6493], ["O", 0.8677, 0.8964, 0.6837], ["O", 0.594, 0.2752, 0.7263], ["Ta", 0.2842, 0.6852, 0.5563], ["Ta", 0.0655, 0.6296, 0.4957], ["O", 0.5578, 0.9995, 0.9129], ["O", 0.7038, 0.1602, 0.7901], ["O", 0.7178, 0.7, 0.8063], ["O", 0.6559, 0.1428, 0.4362], ["O", 0.5205, 0.9507, 0.79], ["O", 0.2287, 0.6656, 0.6128], ["Ta", 0.5714, 0.3772, 0.9117], ["O", 0.8096, 0.1074, 0.8823], ["Ta", 0.8073, 0.3524, 0.6432], ["Ta", 0.973, 0.9485, 0.5815], ["O", 0.0616, 0.283, 0.5283], ["O", 0.2279, 0.6802, 0.7753], ["O", 0.8668, 0.8938, 0.4329], ["O", 0.1963, 0.3261, 0.8169], ["O", 0.5541, 0.4669, 0.8174], ["Hf", 0.2573, 0.1147, 0.6822], ["O", 0.7679, 0.4497, 0.7689], ["O", 0.0322, 0.5242, 0.7919], ["O", 0.3097, 0.5535, 0.6901], ["Ta", 0.7203, 0.9698, 0.9031], ["Hf", 0.0526, 0.4256, 0.5656], ["O", 0.606, 0.9412, 0.6383], ["O", 0.9267, 0.7235, 0.4863], ["O", 0.9654, 0.2913, 0.958], ["O", 0.1717, 0.4168, 0.6148], ["Ta", 0.4845, 0.931, 0.6872], ["O", 0.7154, 0.2111, 0.6447], ["O", 0.3597, 0.842, 0.5783], ["Ta", 0.5084, 0.7638, 0.4715], ["O", 0.9912, 0.7768, 0.7506], ["O", 0.85, 0.3376, 0.4347], ["Hf", 0.3758, 0.6399, 0.7441], ["O", 0.0227, 0.9013, 0.8925], ["O", 0.3182, 0.522, 0.8616], ["O", 0.3978, 0.051, 0.7207], ["O", 0.9167, 0.5741, 0.9188], ["O", 0.5374, 0.943, 0.4663], ["O", 0.4638, 0.4409, 0.6448], ["O", 0.3687, 0.4558, 0.7617], ["O", 0.7251, 0.345, 0.8876], ["Hf", 0.8755, 0.3971, 0.9193], ["O", 0.2238, 0.2234, 0.465], ["O", 0.8848, 0.805, 0.5715], ["O", 0.2922, 0.5142, 0.9523], ["O", 0.8701, 0.3635, 0.6958], ["O", 0.1862, 0.5377, 0.5348], ["O", 0.9151, 0.2535, 0.7902], ["Hf", 0.9642, 0.9568, 0.7291], ["O", 0.8778, 0.0418, 0.6159], ["O", 0.1263, 0.1237, 0.9844], ["Ta", 0.0345, 0.3677, 0.8151], ["O", 0.4661, 0.0386, 0.5771], ["O", 0.5155, 0.5994, 0.4487], ["O", 0.4546, 0.7543, 0.9526], ["Ta", 0.1134, 0.141, 0.5016], ["O", 0.5572, 0.5485, 0.7282], ["O", 0.6776, 0.5779, 0.5507], ["O", 0.4624, 0.3132, 0.8749], ["Ta", 0.59, 0.8221, 0.8199], ["O", 0.6234, 0.6258, 0.9904], ["O", 0.4411, 0.7825, 0.7075], ["O", 0.5438, 0.7213, 0.6149], ["O", 0.2384, 0.1522, 0.6204], ["O", 0.4958, 0.6986, 0.7876], ["O", 0.5058, 0.8023, 0.8679], ["O", 0.9916, 0.0396, 0.5344], ["O", 0.9837, 0.3816, 0.8679], ["O", 0.4264, 0.7119, 0.5185], ["O", 0.6316, 0.1328, 0.992], ["O", 0.3929, 0.5411, 0.5794], ["O", 0.2797, 0.7541, 0.8992], ["Ta", 0.0687, 0.7061, 0.7945], ["O", 0.6988, 0.7447, 0.469], ["Hf", 0.7626, 0.0355, 0.6668], ["O", 0.7346, 0.438, 0.9597], ["O", 0.13, 0.873, 0.8129], ["Hf", 0.533, 0.1158, 0.764], ["Hf", 0.5741, 0.5529, 0.5992], ["O", 0.2812, 0.0063, 0.8759], ["Ta", 0.6407, 0.5592, 0.7811], ["O", 0.7744, 0.7981, 0.8998], ["Hf", 0.3805, 0.3776, 0.8209], ["Ta", 0.8413, 0.0961, 0.8229], ["Ta", 0.3613, 0.6061, 0.9082], ["Hf", 0.7948, 0.7033, 0.5304], ["O", 0.3749, 0.392, 0.4352], ["O", 0.7167, 0.9487, 0.8394], ["O", 0.9256, 0.3534, 0.6023], ["O", 0.1242, 0.628, 0.9906], ["Ta", 0.291, 0.0213, 0.5881], ["O", 0.3167, 0.2782, 0.6962], ["O", 0.8961, 0.9794, 0.7871], ["O", 0.4254, 0.2194, 0.7941], ["O", 0.5293, 0.5437, 0.9093], ["O", 0.7812, 0.9801, 0.958], ["O", 0.3674, 0.8027, 0.4401], ["O", 0.0151, 0.4825, 0.467], ["Hf", 0.7818, 0.2815, 0.7437], ["Ta", 0.1226, 0.9819, 0.8562], ["O", 0.0218, 0.1154, 0.841], ["O", 0.8507, 0.1166, 0.7155], ["Ta", 0.5391, 0.8776, 0.5858], ["O", 0.1667, 0.6684, 0.449], ["O", 0.2393, 0.0689, 0.5339], ["Ta", 0.2982, 0.5157, 0.6328], ["O", 0.7071, 0.4865, 0.6353], ["O", 0.995, 0.7004, 0.8491], ["O", 0.9496, 0.5671, 0.544], ["O", 0.1145, 0.0414, 0.7089], ["O", 0.0355, 0.0633, 0.4557], ["Hf", 0.4536, 0.3908, 0.7078], ["O", 0.6245, 0.0068, 0.7126], ["Ta", 0.9343, 0.739, 0.9036], ["O", 0.5017, 0.3047, 0.9599], ["O", 0.1572, 0.7634, 0.528], ["O", 0.3055, 0.9688, 0.962], ["Hf", 0.3904, 0.9023, 0.9134]]}, "definitions": "The barrier for holes is the channel's valence edge less the insulator's, and that for electrons is the insulator's conduction edge less the channel's. By our own rule, the glass's valence edge passes over one filled level for every 20 anions, which in oxides usually puts it 0.2 to 0.7 eV under the highest, and with nitrogen can put it further. Its conduction edge passes over up to as many empty levels that are spread over fewer than ten atoms.", "run_times": ["r²SCAN and HSE06 on the channel's crystal in our DFT code (8 atoms): 26 s on 16 vCPUs (Intel Xeon).", "melt, quench and vibrations of the glass with PET-MAD, 6 runs (99 atoms): 2,014 to 2,420 s each on 4 vCPUs (AMD EPYC).", "r²SCAN relaxation of the glass in our DFT code, 6 runs (99 atoms): 110 to 450 s each on 16 vCPUs (AMD EPYC, Intel Xeon).", "levels of the glass in our DFT code, once with HSE06 and twice with dielectric-dependent PBE0, 6 runs (99 atoms): 310 to 580 s each on 16 vCPUs (AMD EPYC, Intel Xeon).", "melt and quench of the insulator on the channel with PET-MAD, 10 runs (213 atoms): 583 to 1,486 s each on 16 vCPUs (AMD EPYC, Intel Xeon).", "r²SCAN relaxation of the stack in our DFT code, 10 runs (213 atoms): 142 to 444 s each on 16 vCPUs (AMD EPYC, Intel Xeon)."]}